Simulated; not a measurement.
{"formula": "ZnO", "space_group": "I4/m", "property": "refractive index and optical absorption", "method": {"name": "r²SCAN by independent particles, moved to HSE06's gap, without excitons, local fields, phonons or spin–orbit coupling", "program": "dft", "known_error": "In our tests on 54 crystals with direct gaps over 1.2 eV, it missed the refractive index measured below the gap by 3% on average, while Abbe numbers were about a quarter too high, and absorption near the edge was often only half the measured."}, "notes": ["The onsets share the error of HSE06's gap. In our tests on 31 oxides and halides of Zn, Cd, Ga, In, Ge, Sn or Sb, HSE06's gap was nearly always narrower than the measured one, by 0.55 eV on average.", "The remaining notes are on the crystal's structure and ground state.", "The gap of an oxide of Zn, Cd, In or tetravalent Sn in r²SCAN is often half the real one."], "caution": "The crystal's structure or ground state is in some doubt; see the notes after the results.", "structure": {"cell": {"a": 8.197, "c": 3.338}, "sites": [["Zn", "8h", 0.1158, 0.2912, 0], ["O", "8h", 0.1156, 0.7121, 0]], "relaxed_in": "r²SCAN", "starting_structure": "a calculated one from the Alexandria database"}, "values": {"refractive_index_at_long_wavelengths": 1.82, "electronic_permittivity": 3.32, "refractive_index_at_589_nm": 1.89, "refractive_index_at_589_nm_by_polarisation": {"across c": 1.89, "along c": 1.9}, "birefringence_at_long_wavelengths": 0.001, "birefringence_at_589_nm": 0.012, "abbe_number": 12, "onset_of_direct_absorption_at_1_per_μm_eV": 2.85, "onset_above_band_gap_eV": 0.04, "onset_of_direct_absorption_at_10_per_μm_eV": 3.51, "direct_absorption_at_589_nm_per_μm": 0, "efficiency_of_an_ideal_solar_cell_0.5_μm_thick_by_direct_absorption_percent": 6.2}, "measured": ["Measured on ZnO (wurtzite, P63mc): electronic permittivity 3.75.", "Measured on ZnO (P63mc): electronic permittivity 3.73.", "Measured on ZnO (P63mc): refractive index 2.02 (average, white pigment).", "Measured on ZnO (wurtzite, P63mc): refractive index 2 (in the basal plane, wavelength within 546-633 nm).", "Measured on ZnO (zincite, P63mc): refractive index 2.029 (at 589 nm, along c, natural mineral, contains Mn).", "Measured on ZnO (P63mc): refractive index 2.01 (average index).", "Measured on ZnO (wurtzite, P63mc): refractive index 2.02 (single crystal, at 589 nm, in the basal plane, 298 K).", "Measured on ZnO (P63mc): refractive index 2.029 (along c, 298 K).", "Measured on ZnO (wurtzite, P63mc): refractive index 2 (300 K).", "Measured on ZnO (P63mc): refractive index 1.9985 (at 600 nm, in the basal plane, 298 K).", "Measured on ZnO (zincite, P63mc): refractive index 2 (at 656.3 nm, along c).", "Measured on ZnO (zincite, P63mc): size of the birefringence 0.016 (at 589 nm, natural crystal, 99.63% ZnO).", "Measured on ZnO (hexagonal, P63mc): size of the birefringence 0.016 (at 589 nm)."], "ground_state": {"method": "r²SCAN", "program": "dft", "energy_above_hull_meV_per_atom": 116, "magnetic_order": "none"}, "notes_on_the_results": {"notes": ["Every transition is moved up by 1.29 eV, which makes the least direct gap 2.81 eV, as in HSE06. That is also its band gap.", "The transition across r²SCAN's least direct gap, at Γ, is allowed: its Kane energy 2|p|²/m is 1.33 eV, as a mean over polarisations (0.00 across c and 4.0 along c).", "Some polarisation reaches 1 per μm at 2.81 eV, and at 3.08 eV all of them do, a spread of 0.28 eV. By axis, it is first reached at 3.08 eV across c and 2.81 eV along c.", "Sunlight (AM1.5G) offers 3.0 mA/cm² above the band gap of 2.81 eV, of which a film 500 nm thick on a mirror, with no reflection at its front, absorbs 2.7. With only the radiative loss of a perfect absorber with that gap, a film's efficiency would be 6.2%.", "The remaining notes are on the crystal's structure and ground state.", "The crystal lies 116 meV per atom above another structure of this formula, a measured one (COD 2300450) in space group P6_3mc."]}, "run_times": {"this_property": ["HSE06 single point with band energies (8 atoms, 81 k-points, bands at 2 k-points): 9 s on 16 vCPUs (Intel Xeon).", "r²SCAN single point with independent-particle optics (8 atoms, 160 k-points, 80-point k-mesh for the optics, 61 bands, k·p interpolation between the k-points): 27 s on 4 vCPUs (Intel Xeon).", "r²SCAN single point with independent-particle optics (8 atoms, 160 k-points, 1 k-point for the optics, 13 empty bands): 10 s on 4 vCPUs (Intel Xeon).", "Together these used 4.9 vCPU-minutes."]}}